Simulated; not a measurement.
{"formula": "BaNiIrP2", "space_group": "I-4m2", "property": "Mössbauer parameters", "of": {"nucleus": "193Ir"}, "method": {"name": "r²SCAN", "program": "dft", "known_error": "These runs use's own PAW data, which differ from the ground state's."}, "notes": ["Spin–orbit coupling is left out, which can move the gradients at and beside Ir. In our tests it moved some heavy elements' by next to nothing, and Bi's in Bi₂Se₃ by over half."], "structure": {"cell": {"a": 3.927, "c": 12.517}, "sites": [["Ba", "2a", 0, 0, 0], ["Ni", "2c", 0, 0.5, 0.25], ["Ir", "2d", 0, 0.5, 0.75], ["P", "4e", 0, 0, 0.3462]], "relaxed_in": "r²SCAN", "starting_structure": "a calculated one from the Open Quantum Materials Database"}, "values": {"sites": {"Ir": {"isomer_shift_mm_per_s": 0.24, "quadrupole_splitting_mm_per_s": 0.22, "Vzz_1e21_V_per_m2": 1.44, "asymmetry": 0, "Vzz_axis": "along c"}}}, "ground_state": {"method": "r²SCAN", "program": "dft", "energy_above_hull_meV_per_atom": 51, "magnetic_order": "none"}, "notes_on_the_results": {"notes": ["The parameters are for atoms at rest. Velocities are for the γ ray of 73 keV. The splitting has the sign of eQVzz, for the ground level's tabulated quadrupole moment Q of +751 mb (Stone, IAEA, INDC(NDS)-0833, 2021).", "At Ir, a coarser mesh of k-points changes the quadrupole splitting by 0.02 mm/s.", "By Löwdin's projections in the DFT code, Ir's d orbitals hold 8.05 electrons, and dxy + dx²−y² − (dxz + dyz)/2 − dz² is −0.17, with z along the axis of Vzz. These counts move charge from anions to cations, so they compare only between sites with like neighbours, and to about 0.03 electron. A positive imbalance makes Vzz more positive, but uneven p orbitals, which aren't counted, often outweigh it.", "The isomer shift is against Ir metal, from the density at the nucleus by a straight line that is fitted to the measured shifts of 7 sites. So few sites make the known error itself unsure, and five of them are complex ions, which we calculated in salts of our own choice."]}, "run_times": {"this_property": ["r²SCAN single point with electric field gradients (5 atoms, 3,969 k-points): 84 s on 4 vCPUs (Intel Xeon).", "r²SCAN single point with electric field gradients on a coarser k-mesh as a check (5 atoms, 1,944 k-points): 23 s on 4 vCPUs (Intel Xeon).", "r²SCAN single point (5 atoms, 972 k-points): 19 s on 4 vCPUs (AMD EPYC).", "Together these used 8.4 vCPU-minutes."]}}